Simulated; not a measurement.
{"formula": "CaMg2Cu", "space_group": "P4/nmm", "property": "plasma frequency and Fermi velocity", "method": {"name": "r²SCAN", "program": "The DFT code and BoltzTraP2 26.3.1", "known_error": "In our tests on 28 metals, its plasma frequencies missed the measured ones by 13% in the median and were mostly too high, most of all in the magnets Fe and FeSn, at 1.7 and 2.6 times the measured."}, "notes": ["BoltzTraP2 interpolated the bands from 1768 irreducible k-points. The sums over the Fermi surface are at 300 K, without spin–orbit coupling. The plasma frequency is Drude's, unscreened. All electrons are taken to have one mean free path λ, which isn't calculated. Correlations that make electrons heavier are left out."], "caution": "The crystal's structure or ground state is in some doubt; see the notes after the results.", "values": {"plasma_frequency_eV": 5.59, "rms_fermi_velocity_1e5_m_per_s": 7.22, "resistivity_times_mean_free_path_1e-16_ohm_m2": 12.1, "lowest_plasma_frequency_eV": 5.58, "highest_plasma_frequency_eV": 5.6, "resistivity_times_mean_free_path_along_best_axis_1e-16_ohm_m2": 11.9, "resistivity_times_mean_free_path_along_worst_axis_1e-16_ohm_m2": 12.3}, "structure": {"origin_choice": 2, "cell": {"a": 4.14, "c": 10.874}, "sites": [["Ca", "2c", 0.25, 0.25, 0.2538], ["Mg", "2a", 0.75, 0.25, 0], ["Mg", "2c", 0.25, 0.25, 0.5759], ["Cu", "2c", 0.25, 0.25, 0.833]], "relaxed_in": "r²SCAN", "starting_structure": "a calculated one from the Alexandria database"}, "ground_state": {"method": "r²SCAN", "program": "dft", "energy_above_hull_meV_per_atom": 72, "magnetic_order": "none"}, "notes_on_the_results": {"notes": ["The plasma frequency is 5.58 eV in the ab plane and 5.60 along c, with a root mean square of 5.59. On their own k-mesh, these sums have 0.53 states per eV and atom at the Fermi level.", "The resistivity times λ is 11.9 × 10⁻¹⁶ Ω m² in the ab plane and 12.3 along c, with a harmonic mean of 12.1.", "The remaining notes are on the crystal's structure and ground state.", "Another structure of this formula, one from OQMD in space group Cmcm, lies 59 meV per atom below the crystal."]}, "run_times": {"this_property": ["r²SCAN single point with band energies, 2 runs (8 atoms, 256 k-points): 22 s (bands at 50 k-points) and 25 s (bands at 126 k-points) on 4 vCPUs (Intel Xeon).", "r²SCAN single point with band energies, 8 runs (8 atoms, 256 k-points): from 8 s (bands at 276 k-points) to 23 s (bands at 884 k-points) on 16 vCPUs (Intel Xeon), summing to 1.8 min.", "BoltzTraP2, band interpolation and Boltzmann transport, 5 runs (8 atoms, 8 bands): from 8 s (50 irreducible k-points) to 27 s (1,768 irreducible k-points) on 4 vCPUs (AMD EPYC), summing to 67 s.", "Together these used 36 vCPU-minutes."]}}